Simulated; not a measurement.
{"formula": "LiMn2GeO6", "space_group": "P1", "property": "refractive index and optical absorption", "method": {"name": "r²SCAN+U by independent particles, moved to HSE06's gap, without excitons, local fields, phonons or spin–orbit coupling", "program": "dft", "known_error": "We have no test on magnets, and in our tests on 54 other crystals with direct gaps over 1.2 eV, it missed the refractive index measured below the gap by 3% on average."}, "notes": ["The onsets share the error of HSE06's gap. In our tests on 44 magnetic insulators of 3d metals, HSE06 missed the measured gap, mostly an edge of absorption, by 0.7 eV on average, and was usually too wide.", "The remaining notes are on the crystal's structure and ground state.", "In our tests on oxides, the gap in r²SCAN with a U missed measured ones by 0.5 eV on average, and was about as often too wide as too narrow.", "r²SCAN+U can choose the wrong magnetic order, or give one to a crystal that really has none."], "caution": "Some of these results are doubtful; see the notes after them.", "values": {"refractive_index_at_long_wavelengths": 2.3, "electronic_permittivity": 5.3, "refractive_index_at_589_nm": 2.49, "refractive_index_at_589_nm_by_polarisation": {"nearly perpendicular to the ac plane": 2.36, "at 19° from c": 2.52, "at 19° from a": 2.58}, "birefringence_at_long_wavelengths": 0.131, "birefringence_at_589_nm": 0.217, "abbe_number": null, "onset_of_direct_absorption_at_1_per_μm_eV": 2.27, "onset_above_band_gap_eV": 0.26, "onset_of_direct_absorption_at_10_per_μm_eV": 3.38, "direct_absorption_at_589_nm_per_μm": 0, "efficiency_of_an_ideal_solar_cell_0.5_μm_thick_by_direct_absorption_percent": 14.5}, "structure": {"cell": {"a": 4.851, "b": 4.913, "c": 5.235, "alpha": 64.25, "beta": 89.47, "gamma": 61.11}, "sites": [["Li", "1a", 0, 0, 0], ["Mn", "1a", 0.219, 0.561, 0.6329], ["Mn", "1a", 0.7332, 0.5352, 0.1596], ["Ge", "1a", 0.5272, 0.9435, 0.5638], ["O", "1a", 0.1624, 0.0188, 0.3727], ["O", "1a", 0.3168, 0.0987, 0.8218], ["O", "1a", 0.4607, 0.4002, 0.3761], ["O", "1a", 0.59, 0.481, 0.8437], ["O", "1a", 0.8184, 0.742, 0.3696], ["O", "1a", 0.9279, 0.7344, 0.8452]], "relaxed_in": "r²SCAN+U (U = 1.7 eV on Mn)", "starting_structure": "a calculated one from the Alexandria database"}, "ground_state": {"method": "r²SCAN+U", "program": "dft", "energy_above_hull_meV_per_atom": 43, "magnetic_order": "antiferromagnetic", "kind_of_order_is_decided_in_this_method": false}, "notes_on_the_results": {"notes": ["Every transition is moved up by 1.27 eV, which makes the least direct gap 2.24 eV, as in HSE06. The band gap in HSE06 is 2.01 eV, and without phonons nothing is absorbed between the two.", "The transition across r²SCAN+U's least direct gap is weak: its Kane energy 2|p|²/m is 0.01 eV, as a mean over polarisations. No transition at that point up to 3.0 eV higher has a mean Kane energy of 1 eV.", "Some polarisation reaches 1 per μm at 2.25 eV, and at 2.58 eV all of them do, a spread of 0.33 eV. The first polarisation lies at 24° from a and the last at 36° from b, 88° apart.", "Up to 9 eV, the mean ε₂, smoothed by 0.1 eV, has peaks of 3.0 at 3.6 eV, 5.1 at 4.3 eV and 6.4 at 5.5 eV.", "The mean index rises by 0.1248 from 656 to 486 nm, for an Abbe number of 11.9, which doesn't count, since the crystal absorbs at or near those wavelengths.", "Sunlight (AM1.5G) offers 14.3 mA/cm² above the band gap of 2.01 eV, of which a film 500 nm thick on a mirror, with no reflection at its front, absorbs 9.3 by direct transitions. With only the radiative loss of a perfect absorber with that gap, a film's efficiency would be 14.5%. That is as uncertain as the absorption near the edge.", "The shift exceeds the gap that it corrects, so the strength of the absorption near the edge is uncertain. Where that absorption is strong, the index is uncertain too, even at long wavelengths. In a magnet one shift for all transitions is crude, and those within an ion's own shell, which colour many such crystals, are missing."]}, "run_times": {"this_property": ["HSE06 single point with band energies (20 atoms, 48 k-points, bands at 5 k-points, spin-polarised): 1.9 min on 16 vCPUs (Intel Xeon).", "r²SCAN+U single point with independent-particle optics (20 atoms, 224 k-points, 151 bands, k·p interpolation between the k-points, spin-polarised): 1.8 min on 16 vCPUs (AMD EPYC).", "r²SCAN+U single point with independent-particle optics (20 atoms, 224 k-points, 1 k-point for the optics, 45 empty bands, spin-polarised): 68 s on 16 vCPUs (Intel Xeon).", "Together these used 76 vCPU-minutes."]}}